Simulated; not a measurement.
{"conductor": "RuAl (CsCl type)", "space_group": "Pm-3m (221)", "shape": "a free-standing (110) film", "atoms_in_the_bare_cut's_repeat": "Al4Ru4", "nominal_thickness_nm_at_r²SCAN's_lattice": 0.84, "series": ["The (110) films of RuAl (CsCl type)"], "about": "The ballistic conductance counts the channels that are open along the current, with the atoms at rest. It's the most that this perfect periodic structure could pass, with ideal contacts, and isn't a resistivity: a real line conducts far less once it's longer than a mean free path, and roughness can scatter its surface's states most.", "method": "Plane-wave PAW DFT in VASP, in r²SCAN, PBEsol, RPBE and PBEsol+SOC, at 450 eV, with the datasets Al and Ru_pv, about 15 Å of vacuum and no dipole correction. The structure is r²SCAN's, and in PBEsol and RPBE it's scaled evenly to that method's own bulk volume, without being relaxed again. PBEsol+SOC adds spin–orbit coupling to PBEsol's converged potential, without further self-consistency. The self-consistent run, which gives the work function, has a Gaussian smearing of 0.06 eV, and k-points that span 60 Å or more. In its fixed potential we took the bands and their slopes at 1520 k-points in r²SCAN, on a mesh that is 3 times as fine near the Fermi level. Our own script then continued each level linearly across its cell of that mesh, found the chemical potential at 300 K, and averaged the number of open channels over the electrons' energies. The bulk's values are calculated likewise, along the same direction. The nominal thickness is that of a layer that holds the conductor's atoms at the bulk's mean volume for an atom. The excess energy is at 0 K, over as much of the bulk crystal as its atoms make. 1 fΩ m² is 10⁻¹⁵ Ω m², and one quantum is 77.5 µS.", "structure_found_by": "It's a flat cut through the crystal. It keeps r²SCAN's bulk lattice along its plane, in the shortest repeat. PBEsol relaxed all its atoms, both as cut and from a shaken start with no symmetry. The shaken one ended no lower, to within 5 meV, so r²SCAN then relaxed the other. Longer repeats and other packings weren't searched, so it needn't be the lowest form, and a real film might reconstruct or break up. r²SCAN's relaxation has 0.1 eV of smearing, and k-points that span 40 Å or more. With those it also tried a start with parallel moments and one with mixed signs. The cell is 0.008 eV lower with moments, so it was relaxed again with them, and the other methods start from those. Each method's final run also started from larger moments, whose state is taken, with no further relaxation, if it's over 3 meV lower. Another magnetic order may be lower still.", "tests": "Our sums gave free electrons' exact conductance within 1% in one, two and three dimensions, but they can miscount at a node or a small gap, usually upwards, unless the mesh there is very fine. Several metals' bulk conductances are within about 1% of those that a second code, our DFT code, gave by another method, and CoSi's and CuAl2's within 3%. A finer mesh moved most tested bulks' by at most about 1%. In seven films, of Cu, Ru, Mo, NiAl, MoP, CoSi and NbAs, a cutoff of 600 eV, 5 Å more vacuum, denser k-points or a finer mesh for the bands moved r²SCAN's conductance by at most 1.1%, its excess energy by 0.4% and its work function by 0.03 eV (0.7%). ", "lab_check": "The conductance hasn't been checked against measurements. The work functions missed our check, on 24 clean faces of ten elements, in films of 1.5 nm or more, against Derry, Kern and Worth's recommended values (as arXiv:1902.07811 quotes them). On average r²SCAN's were 0.28 eV (5.9%) off, PBEsol's 0.20 eV (4.2%) and RPBE's 0.41 eV (8.7%), mostly too low, where our mark was 5%. Their changes between faces were 38 to 43% off, against a mark of 35%, though about 89% had the right sign.", "doubts": ["Some of these results are doubtful; see the notes after them."], "results": {"r²SCAN": {"ballistic_conductance_along": {"[001]": {"in_quanta_of_2e2_over_h_per_nm_of_width": 11.8, "per_area_of_the_cross_section_per_fOhm_m2": 1.08, "the_bulk's_per_fOhm_m2": 1.27, "over_the_bulk's": 0.855, "quanta_with_the_chemical_potential_shifted_by_eV": {"-0.2": 11.7, "-0.1": 12.4, "+0.1": 10.8, "+0.2": 10.4}, "percent_in_the_up_spin": 51, "conductivity_over_the_bulk's_if_all_states_had_one_lifetime": 0.712}, "[1-10]": {"in_quanta_of_2e2_over_h_per_nm_of_width": 9.05, "per_area_of_the_cross_section_per_fOhm_m2": 0.831, "the_bulk's_per_fOhm_m2": 1.36, "over_the_bulk's": 0.61, "quanta_with_the_chemical_potential_shifted_by_eV": {"-0.2": 9.57, "-0.1": 9.65, "+0.1": 8.31, "+0.2": 8.05}, "percent_in_the_up_spin": 44, "conductivity_over_the_bulk's_if_all_states_had_one_lifetime": 0.507}}, "density_of_states_at_the_chemical_potential_per_eV_and_atom_of_the_conductor": 0.757, "the_bulk's_density_of_states": 0.773, "work_function_eV": 4.78, "excess_energy_eV_per_atom": 0.475, "excess_energy_per_nominal_surface_J_m2": 2.42, "moments_in_the_atoms'_spheres_muB": {"least": -0.01, "most": 0.35, "sum": 0.84}}, "PBEsol": {"lengths_scaled_by": 0.9978, "ballistic_conductance_along": {"[001]": {"in_quanta_of_2e2_over_h_per_nm_of_width": 12.3, "per_area_of_the_cross_section_per_fOhm_m2": 1.13, "the_bulk's_per_fOhm_m2": 1.28, "over_the_bulk's": 0.882, "quanta_with_the_chemical_potential_shifted_by_eV": {"-0.2": 11.8, "-0.1": 11.6, "+0.1": 13.2, "+0.2": 11.7}, "conductivity_over_the_bulk's_if_all_states_had_one_lifetime": 0.698}, "[1-10]": {"in_quanta_of_2e2_over_h_per_nm_of_width": 9.03, "per_area_of_the_cross_section_per_fOhm_m2": 0.831, "the_bulk's_per_fOhm_m2": 1.37, "over_the_bulk's": 0.606, "quanta_with_the_chemical_potential_shifted_by_eV": {"-0.2": 10.4, "-0.1": 9.53, "+0.1": 8.64, "+0.2": 7.81}, "conductivity_over_the_bulk's_if_all_states_had_one_lifetime": 0.483}}, "density_of_states_at_the_chemical_potential_per_eV_and_atom_of_the_conductor": 0.862, "the_bulk's_density_of_states": 0.794, "work_function_eV": 4.79, "excess_energy_eV_per_atom": 0.492, "excess_energy_per_nominal_surface_J_m2": 2.52, "moments_in_the_atoms'_spheres_muB": "none"}, "RPBE": {"lengths_scaled_by": 1.0125, "ballistic_conductance_along": {"[001]": {"in_quanta_of_2e2_over_h_per_nm_of_width": 12.0, "per_area_of_the_cross_section_per_fOhm_m2": 1.09, "the_bulk's_per_fOhm_m2": 1.24, "over_the_bulk's": 0.879, "quanta_with_the_chemical_potential_shifted_by_eV": {"-0.2": 11.8, "-0.1": 11.4, "+0.1": 12.6, "+0.2": 11.0}, "conductivity_over_the_bulk's_if_all_states_had_one_lifetime": 0.689}, "[1-10]": {"in_quanta_of_2e2_over_h_per_nm_of_width": 8.88, "per_area_of_the_cross_section_per_fOhm_m2": 0.806, "the_bulk's_per_fOhm_m2": 1.33, "over_the_bulk's": 0.607, "quanta_with_the_chemical_potential_shifted_by_eV": {"-0.2": 10.2, "-0.1": 9.42, "+0.1": 8.37, "+0.2": 7.59}, "conductivity_over_the_bulk's_if_all_states_had_one_lifetime": 0.491}}, "density_of_states_at_the_chemical_potential_per_eV_and_atom_of_the_conductor": 0.923, "the_bulk's_density_of_states": 0.855, "work_function_eV": 4.56, "excess_energy_eV_per_atom": 0.412, "excess_energy_per_nominal_surface_J_m2": 2.05, "moments_in_the_atoms'_spheres_muB": "none"}, "PBEsol+SOC": {"lengths_scaled_by": 0.9978, "ballistic_conductance_along": {"[001]": {"in_quanta_of_2e2_over_h_per_nm_of_width": 11.9, "per_area_of_the_cross_section_per_fOhm_m2": 1.09, "the_bulk's_per_fOhm_m2": 1.26, "over_the_bulk's": 0.864, "quanta_with_the_chemical_potential_shifted_by_eV": {"-0.2": 11.3, "-0.1": 11.4, "+0.1": 12.2, "+0.2": 11.4}, "conductivity_over_the_bulk's_if_all_states_had_one_lifetime": 0.653}, "[1-10]": {"in_quanta_of_2e2_over_h_per_nm_of_width": 8.74, "per_area_of_the_cross_section_per_fOhm_m2": 0.804, "the_bulk's_per_fOhm_m2": 1.34, "over_the_bulk's": 0.602, "quanta_with_the_chemical_potential_shifted_by_eV": {"-0.2": 9.34, "-0.1": 9.23, "+0.1": 7.91, "+0.2": 7.13}, "conductivity_over_the_bulk's_if_all_states_had_one_lifetime": 0.461}}, "density_of_states_at_the_chemical_potential_per_eV_and_atom_of_the_conductor": 0.881, "the_bulk's_density_of_states": 0.787}}, "agreement_on_the_conductance_per_area": {"[001]": {"range_across_methods_as_percent_of_their_mean": 4, "it_is": "below the bulk's in every method"}, "[1-10]": {"range_across_methods_as_percent_of_their_mean": 3, "it_is": "below the bulk's in every method"}}, "inside_the_film": {"about": "In r²SCAN. The shares of the conductance along [001] weigh each state by its projections on the atoms' spheres, which favour d orbitals.", "layers": 4, "spacings_of_the_top_layers_in_the_bulk_and_here_A": [[2.109, 2.097], [2.109, 2.092], [2.109, 2.097]], "percent_of_the_conductance_by_layer_from_the_top": [["AlRu", 26.2], ["AlRu", 23.8], ["AlRu", 23.8], ["AlRu", 26.2]]}, "structure_in_r²SCAN": {"repeat_A": [[2.983, 0.0, 0.0], [0.0, 4.2186, 0.0]], "currents'_directions": {"[001]": [1.0, 0.0, 0.0], "[1-10]": [0.0, 1.0, 0.0]}, "atoms_A": [["Al", 1.492, 0.0, 7.521], ["Ru", 0.0, 2.109, 7.493], ["Al", 1.492, 2.109, 9.601], ["Ru", 0.0, 0.0, 9.607], ["Al", 1.492, 0.0, 11.699], ["Ru", 0.0, 2.109, 11.693], ["Al", 1.492, 2.109, 13.779], ["Ru", 0.0, 0.0, 13.807]], "their_moments_muB": [-0.01, 0.32, -0.01, 0.08, -0.01, 0.08, -0.01, 0.32]}, "notes_on_the_results": {"doubts": ["It has moments in r²SCAN, unlike the bulk in these runs. r²SCAN tends to overestimate a metal's moments, so they may be too large or spurious.", "The methods differ by over half on the largest moment, which is part of their spread."]}, "run_times": ["r²SCAN relaxation of a bulk crystal, in VASP (2 atoms): 20 s on 16 vCPUs (AMD EPYC).", "r²SCAN bands of a bulk crystal, in VASP (2 atoms): 431 s on 16 vCPUs (Intel Xeon).", "PBEsol relaxation of a bulk crystal, in VASP, 2 runs (2 atoms): 6 to 12 s each on 16 vCPUs (AMD EPYC, Intel Xeon).", "PBEsol bands of a bulk crystal, in VASP (2 atoms): 132 s on 16 vCPUs (Intel Xeon).", "RPBE relaxation of a bulk crystal, in VASP, 2 runs (2 atoms): 7 to 16 s each on 16 vCPUs (AMD EPYC).", "RPBE bands of a bulk crystal, in VASP (2 atoms): 176 s on 16 vCPUs (Intel Xeon).", "PBEsol bands with spin–orbit coupling of a bulk crystal, in VASP (2 atoms): 924 s on 16 vCPUs (AMD EPYC).", "PBEsol relaxation of a film, in VASP, 2 runs (8 atoms): 72 to 138 s each on 16 vCPUs (AMD EPYC).", "r²SCAN relaxation of a film, in VASP, 2 runs (8 atoms): 362 to 561 s each on 16 vCPUs (Intel Xeon).", "r²SCAN single point of a film, in VASP, 3 runs (8 atoms): 254 to 870 s each on 16 vCPUs (AMD EPYC, Intel Xeon).", "r²SCAN bands of a film, in VASP (8 atoms): 8,764 s on 16 vCPUs (AMD EPYC).", "r²SCAN single point of a bulk crystal, in VASP (2 atoms): 220 s on 16 vCPUs (AMD EPYC).", "PBEsol bands of a film, in VASP (8 atoms): 5,103 s on 16 vCPUs (AMD EPYC).", "PBEsol single point of a film, in VASP (8 atoms): 268 s on 16 vCPUs (AMD EPYC).", "PBEsol single point of a bulk crystal, in VASP (2 atoms): 42 s on 16 vCPUs (AMD EPYC).", "RPBE bands of a film, in VASP (8 atoms): 3,454 s on 16 vCPUs (AMD EPYC).", "RPBE single point of a film, in VASP (8 atoms): 242 s on 16 vCPUs (AMD EPYC).", "RPBE single point of a bulk crystal, in VASP (2 atoms): 80 s on 16 vCPUs (AMD EPYC).", "PBEsol bands with spin–orbit coupling of a film, in VASP (8 atoms): 7,964 s on 16 vCPUs (Intel Xeon)."]}